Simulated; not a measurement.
{"material": "P2₁3 CoSi(110) on P6₃/mmc NiSb(10-10)", "family": "joints between two conductors", "design": {"substrate": "NiSb", "film": "CoSi", "fit": 1}, "method": "One abrupt interface between two stoichiometric slabs in vacuum, at 0 K, with the film strained to the substrate. Indices are on the axes of each space group's standard setting. Each crystal was relaxed beforehand in r²SCAN+rVV10 in VASP. The learned potential PET-MAD ranked its faces and endings, and with D3 chose the arrangement, and but for magnetic metals and some other magnets set the film's thinning and inner displacements and each slab's far face, which DFT holds as they are. r²SCAN+rVV10 in our DFT code (PAW, 480 eV, dipole correction) relaxed up to 6 Å on each side of the interface, and the same atoms of each slab alone, for up to three pairs of endings. The values are those of the pair with the highest work of separation less the cost of its two cuts, which is the potential's less what the bare slabs gain in DFT.", "check_against_measurements": {"summary": "The works were compared with published values for 30 pairs. The 6 pairs of solid elements, whose values rest on estimated surface energies, were 0.27 J/m² off (root mean square), but the 24 of a metal on a carbide, nitride or boride, mostly measured as liquid drops and then raised by 28% (the median by which the solid metals' calculated surface energies exceed their liquids' measured surface tensions), were 1.3 J/m² too high on average, and their differences hardly beat predicting none (1.15 against 1.26 J/m²). The work functions of 41 faces, nearly all of elements, were 0.31 eV off, and 0.11 eV too low on average. Works between other compounds, and the distance, are unchecked. About a fifth of the library was added after this comparison: most of its magnets, ordered alloys and semimetals, every crystal of over 24 atoms, and those with Pr, Nd or a noble gas.", "properties": {"work of separation": {"bar": "missed, with an error in a change of 1.18 J/m², against a bar of 0.45 and 1.44 for predicting no change", "least_change_taken_as_resolved": "1.45 J/m²"}, "contact potential": {"bar": "missed, with an error in a change of 0.41 eV, against a bar of 0.30 and 0.82 for predicting no change", "least_change_taken_as_resolved": "0.45 eV"}}}, "warnings": ["Nothing tests how far the two crystals would react in time, or whether this interface could be grown. Other faces, endings or oxygen contents can give very different values."], "caution": "Some of these results are doubtful; see the notes after them.", "substrate": {"formula": "NiSb", "space_group": "P6_3/mmc", "lattice_lengths_A": [3.915, 3.915, 5.102], "face": "(10-10)", "cells_in_the_ending": 1, "outer_planes_before_relaxing": "Sb, Ni₂ at 1.1 Å, Sb at 2.3 Å", "on_the_relaxed_bare_face": "each element's outermost atom lies at a depth of 0.0 Å for Sb and 1.2 Å for Ni", "bare_work_function_eV": 4.76}, "film": {"formula": "CoSi", "space_group": "P2_13", "lattice_lengths_A": [4.376, 4.376, 4.376], "face": "(110)", "cells_in_the_ending": 1, "outer_planes_before_relaxing": "Si, CoSi at 0.6 Å, Co₂ at 1.4 Å, CoSi at 2.1 Å", "on_the_relaxed_bare_face": "each element's outermost atom lies at a depth of 0.0 Å for Si and 0.6 Å for Co", "note": "The lattice lengths are the unstrained crystal's, and the bare levels the strained film's.", "bare_work_function_eV": 5.11}, "fit": "3 cells of CoSi(110) on 4 of NiSb(10-10), with [1-11] along [1-210], in 79.9 Å² and 160 atoms; the film is strained by +3.3% and −4.8% in the plane and +0.7% along its normal", "values": {"work_of_separation_J_per_m2": 1.61, "shortest_distance_across_A": 2.25, "contact_potential_eV": 0.35}, "standard_errors": {}, "definitions": {"work_of_separation_J_per_m2": "The energy to part the interface into two relaxed slabs, with the film still strained.", "shortest_distance_across_A": "The shortest distance between an atom of the substrate and one of the film.", "contact_potential_eV": "The film's work function less the substrate's, on the bare faces that join."}, "search": ["the learned potential PET-MAD, with D3's dispersion, relaxed 32 placings, and has a work of separation of 1.92 J/m² for this one", "NiSb ends, before relaxing and in one cell of its face, in Sb, Ni₂ at 1.1 Å, Sb at 2.3 Å", "CoSi ends, before relaxing and in one cell of its face, in Si, CoSi at 0.6 Å, Co₂ at 1.4 Å, CoSi at 2.1 Å", "CoSi is chiral, and the search may have laid it in either hand"], "other_endings": [], "bonding": "shortest distance across 2.25 Å (Si–Ni, the film's atom first); contacts within 1.17 times their covalent radii and 0.7 Å of both atoms' shortest: Si–Ni 11.3 per nm² at 2.25–2.53 Å, Co–Sb 12.5 per nm² at 2.45–2.91 Å, Co–Ni 5.0 per nm² at 2.51–2.84 Å, Si–Sb 7.5 per nm² at 2.69–2.91 Å", "structure": {"cell_A": [[7.83, 0.0, 0.0], [0.0, 10.203, 0.0], [0.0, 0.0, 38.4]], "symbols": "Sb Ni Ni Sb Sb Ni Ni Sb Sb Ni Ni Sb Sb Ni Ni Sb Sb Ni Ni Sb Sb Ni Ni Sb Sb Ni Ni Sb Sb Ni Ni Sb Sb Ni Ni Sb Sb Ni Ni Sb Sb Ni Ni Sb Sb Ni Ni Sb Sb Ni Ni Sb Sb Ni Ni Sb Sb Ni Ni Sb Sb Ni Ni Sb Si Co Si Co Co Co Si Si Si Co Si Co Co Co Si Si Si Co Si Co Co Co Si Si Si Co Si Co Co Co Si Si Si Co Si Co Co Co Si Si Si Co Si Co Co Co Si Si Si Co Si Co Co Co Si Si Si Co Si Co Co Co Si Si Si Co Si Co Co Co Si Si Si Co Si Co Co Co Si Si Si Co Si Co Co Co Si Si Si Co Si Co Co Co Si Si", "substrate_atoms": 64, "positions_from_the_learned_potential_A": [[0.0, 1.27, 6.54], [1.96, 0.03, 7.7], [1.96, 2.52, 7.7], [3.91, 3.83, 8.63], [1.96, 1.28, 9.9], [3.91, 10.2, 10.98], [3.92, 2.56, 10.98], [1.96, 3.83, 12.1], [0.0, 1.28, 13.23], [1.93, 0.01, 14.36], [1.97, 2.56, 14.32], [3.9, 3.79, 15.58], [1.91, 1.36, 16.57], [7.68, 0.34, 18.63], [0.07, 2.59, 17.69], [1.82, 3.61, 19.35], [0.0, 6.38, 6.54], [1.96, 5.13, 7.7], [1.96, 7.62, 7.7], [3.91, 8.93, 8.63], [1.96, 6.38, 9.9], [3.91, 5.09, 10.98], [3.92, 7.66, 10.98], [1.96, 8.93, 12.1], [0.0, 6.38, 13.23], [2.0, 5.08, 14.36], [1.96, 7.63, 14.3], [3.9, 8.94, 15.37], [2.03, 6.29, 16.59], [0.12, 5.11, 17.77], [0.06, 7.64, 17.6], [1.88, 9.06, 18.7], [3.92, 1.27, 6.54], [5.87, 0.03, 7.7], [5.87, 2.52, 7.7], [7.83, 3.83, 8.63], [5.87, 1.28, 9.9], [7.83, 10.2, 10.98], [0.0, 2.56, 10.98], [5.87, 3.83, 12.1], [3.91, 1.28, 13.23], [5.91, 0.0, 14.38], [5.87, 2.55, 14.34], [0.01, 3.84, 15.47], [5.9, 1.35, 16.64], [3.85, 0.14, 17.58], [3.88, 2.67, 17.94], [6.09, 3.7, 18.98], [3.92, 6.38, 6.54], [5.87, 5.13, 7.7], [5.87, 7.62, 7.7], [7.83, 8.93, 8.63], [5.87, 6.38, 9.9], [7.83, 5.09, 10.98], [0.0, 7.66, 10.98], [5.87, 8.93, 12.1], [3.91, 6.38, 13.23], [5.84, 5.08, 14.39], [5.86, 7.62, 14.34], [0.02, 8.87, 15.39], [5.85, 6.26, 16.67], [4.12, 5.41, 18.46], [3.8, 7.72, 17.58], [5.83, 8.87, 18.33], [5.88, 3.43, 31.86], [1.58, 8.84, 31.28], [0.72, 0.68, 31.32], [1.63, 2.61, 30.61], [6.77, 1.81, 30.45], [2.69, 0.44, 29.71], [7.67, 3.84, 29.91], [0.81, 9.29, 29.2], [0.76, 1.62, 28.83], [6.81, 0.3, 28.22], [6.01, 2.35, 28.24], [6.82, 4.34, 27.56], [1.58, 0.08, 27.31], [0.08, 2.14, 26.69], [2.43, 2.15, 26.67], [6.03, 0.78, 26.12], [6.01, 3.31, 25.73], [1.61, 8.81, 25.14], [0.81, 0.67, 25.11], [1.6, 2.65, 24.45], [6.82, 1.79, 24.26], [2.69, 0.43, 23.58], [7.65, 3.85, 23.54], [0.85, 9.3, 22.97], [0.84, 1.64, 22.52], [6.83, 0.31, 22.18], [5.99, 2.39, 22.02], [6.77, 4.36, 21.41], [1.57, 0.11, 20.97], [7.78, 2.14, 20.46], [3.33, 1.25, 19.63], [6.0, 0.8, 20.1], [0.66, 6.83, 31.86], [4.19, 2.03, 31.28], [3.33, 4.08, 31.32], [4.24, 6.01, 30.61], [1.55, 5.21, 30.45], [5.3, 3.84, 29.71], [2.45, 7.24, 29.91], [3.42, 2.48, 29.2], [3.37, 5.02, 28.83], [1.59, 3.7, 28.22], [0.79, 5.75, 28.24], [1.6, 7.75, 27.56], [4.19, 3.48, 27.31], [2.69, 5.54, 26.69], [5.04, 5.55, 26.67], [0.81, 4.18, 26.12], [0.79, 6.71, 25.73], [4.19, 2.0, 25.15], [3.38, 4.05, 25.11], [4.2, 6.04, 24.48], [1.57, 5.18, 24.23], [5.28, 3.83, 23.63], [2.42, 7.25, 23.56], [3.4, 2.47, 22.94], [3.39, 4.97, 22.62], [1.57, 3.71, 22.03], [0.77, 5.75, 21.99], [1.62, 7.77, 21.23], [4.12, 3.47, 21.05], [2.64, 5.58, 20.58], [5.04, 5.57, 20.59], [0.47, 6.4, 19.6], [3.27, 0.03, 31.86], [6.8, 5.44, 31.28], [5.94, 7.48, 31.32], [6.85, 9.41, 30.61], [4.16, 8.61, 30.45], [0.08, 7.24, 29.71], [5.06, 0.44, 29.91], [6.03, 5.88, 29.2], [5.98, 8.42, 28.83], [4.2, 7.1, 28.22], [3.4, 9.15, 28.24], [4.21, 0.94, 27.56], [6.8, 6.88, 27.31], [5.3, 8.94, 26.69], [7.65, 8.95, 26.67], [3.42, 7.58, 26.12], [3.4, 10.11, 25.73], [6.82, 5.4, 25.15], [6.01, 7.45, 25.15], [6.85, 9.45, 24.52], [4.18, 8.57, 24.26], [0.12, 7.26, 23.61], [5.05, 0.45, 23.65], [6.04, 5.85, 23.05], [6.02, 8.39, 22.75], [4.19, 7.11, 22.13], [3.34, 9.17, 21.94], [4.29, 0.92, 21.51], [6.79, 6.9, 21.23], [5.3, 8.91, 20.7], [7.57, 8.99, 20.62], [3.68, 7.43, 19.87]], "relaxed_positions_A": [[0.0, 1.27, 6.54], [1.96, 0.03, 7.7], [1.96, 2.52, 7.7], [3.91, 3.83, 8.63], [1.96, 1.28, 9.9], [3.91, 10.2, 10.98], [3.92, 2.56, 10.98], [1.96, 3.83, 12.1], [0.0, 1.28, 13.23], [1.93, 0.01, 14.37], [1.97, 2.57, 14.33], [3.89, 3.79, 15.63], [1.91, 1.36, 16.57], [7.73, 0.33, 18.78], [0.07, 2.57, 17.7], [1.8, 3.6, 19.39], [0.0, 6.38, 6.54], [1.96, 5.13, 7.7], [1.96, 7.62, 7.7], [3.91, 8.93, 8.63], [1.96, 6.38, 9.9], [3.91, 5.09, 10.98], [3.92, 7.66, 10.98], [1.96, 8.93, 12.1], [0.0, 6.38, 13.23], [1.99, 5.1, 14.36], [1.96, 7.63, 14.31], [3.9, 8.92, 15.39], [2.05, 6.29, 16.6], [0.13, 5.09, 17.79], [0.08, 7.62, 17.6], [1.9, 9.04, 18.72], [3.92, 1.27, 6.54], [5.87, 0.03, 7.7], [5.87, 2.52, 7.7], [7.83, 3.83, 8.63], [5.87, 1.28, 9.9], [7.83, 10.2, 10.98], [0.0, 2.56, 10.98], [5.87, 3.83, 12.1], [3.91, 1.28, 13.23], [5.91, -0.0, 14.39], [5.86, 2.57, 14.36], [0.02, 3.85, 15.49], [5.91, 1.34, 16.63], [3.84, 0.13, 17.57], [3.88, 2.65, 17.97], [6.08, 3.67, 19.0], [3.92, 6.38, 6.54], [5.87, 5.13, 7.7], [5.87, 7.62, 7.7], [7.83, 8.93, 8.63], [5.87, 6.38, 9.9], [7.83, 5.09, 10.98], [0.0, 7.66, 10.98], [5.87, 8.93, 12.1], [3.91, 6.38, 13.23], [5.84, 5.09, 14.4], [5.87, 7.63, 14.35], [0.02, 8.87, 15.42], [5.87, 6.27, 16.69], [4.13, 5.39, 18.46], [3.84, 7.7, 17.61], [5.86, 8.9, 18.35], [5.87, 3.44, 31.94], [1.57, 8.84, 31.36], [0.71, 0.68, 31.4], [1.62, 2.61, 30.69], [6.76, 1.82, 30.53], [2.68, 0.45, 29.79], [7.66, 3.85, 29.99], [0.8, 9.29, 29.28], [0.75, 1.63, 28.91], [6.8, 0.31, 28.3], [6.0, 2.36, 28.32], [6.81, 4.35, 27.64], [1.57, 0.09, 27.39], [0.07, 2.14, 26.77], [2.42, 2.15, 26.75], [6.02, 0.78, 26.2], [6.0, 3.32, 25.81], [1.6, 8.81, 25.2], [0.79, 0.68, 25.17], [1.61, 2.65, 24.5], [6.81, 1.8, 24.31], [2.68, 0.42, 23.62], [7.64, 3.85, 23.61], [0.85, 9.29, 23.02], [0.82, 1.65, 22.57], [6.83, 0.32, 22.22], [5.98, 2.41, 22.09], [6.79, 4.36, 21.43], [1.54, 0.11, 21.0], [7.76, 2.16, 20.5], [3.31, 1.22, 19.65], [6.01, 0.79, 20.16], [0.65, 6.84, 31.94], [4.18, 2.04, 31.36], [3.32, 4.08, 31.4], [4.23, 6.02, 30.69], [1.54, 5.22, 30.53], [5.29, 3.85, 29.79], [2.44, 7.25, 29.99], [3.41, 2.49, 29.28], [3.36, 5.03, 28.91], [1.58, 3.71, 28.3], [0.78, 5.76, 28.32], [1.59, 7.75, 27.64], [4.18, 3.49, 27.39], [2.68, 5.55, 26.77], [5.03, 5.55, 26.75], [0.8, 4.18, 26.2], [0.78, 6.72, 25.81], [4.19, 2.01, 25.22], [3.37, 4.07, 25.18], [4.21, 6.05, 24.54], [1.57, 5.18, 24.28], [5.27, 3.83, 23.68], [2.42, 7.25, 23.62], [3.4, 2.47, 23.01], [3.37, 4.98, 22.68], [1.56, 3.72, 22.06], [0.77, 5.77, 22.04], [1.63, 7.76, 21.24], [4.06, 3.45, 21.08], [2.64, 5.55, 20.6], [5.03, 5.55, 20.63], [0.44, 6.39, 19.63], [3.26, 0.04, 31.94], [6.79, 5.44, 31.36], [5.93, 7.48, 31.4], [6.84, 9.42, 30.69], [4.15, 8.62, 30.53], [0.07, 7.25, 29.79], [5.05, 0.45, 29.99], [6.02, 5.89, 29.28], [5.97, 8.43, 28.91], [4.19, 7.11, 28.3], [3.39, 9.16, 28.32], [4.2, 0.95, 27.64], [6.79, 6.89, 27.39], [5.29, 8.95, 26.77], [7.64, 8.96, 26.75], [3.41, 7.58, 26.2], [3.39, 10.12, 25.81], [6.82, 5.4, 25.22], [6.0, 7.46, 25.21], [6.85, 9.46, 24.58], [4.17, 8.57, 24.31], [0.1, 7.25, 23.65], [5.04, 0.45, 23.71], [6.04, 5.86, 23.1], [6.0, 8.4, 22.79], [4.19, 7.11, 22.18], [3.33, 9.19, 21.98], [4.3, 0.94, 21.54], [6.76, 6.88, 21.24], [5.29, 8.91, 20.74], [7.58, 8.98, 20.68], [3.69, 7.42, 19.91]], "largest_force_eV_per_A": 0.052}, "notes_on_the_results": {"warnings": ["The joined cell has rearranged, moving an atom of Si in CoSi by 2.3 Å, and another search could end elsewhere."]}, "run_times": ["structure search with the learned potential PET-MAD and D3 (160 atoms): 312 s on 16 vCPUs (Intel Xeon).", "r²SCAN+rVV10 relaxation of a slab in our DFT code, 3 runs (64 to 160 atoms): 56 to 525 s each on 16 vCPUs (Intel Xeon).", "r²SCAN+rVV10 single point of a slab in our DFT code, 3 runs (64 to 160 atoms): 96 to 761 s each on 16 vCPUs (Intel Xeon)."]}